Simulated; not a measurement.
{"formula": "SnSeS", "space_group": "Pmn2_1", "property": "relaxed structure and formation energy", "method": {"name": "r²SCAN+rVV10", "program": "dft", "known_error": "On layered crystals in our tests, it missed measured formation enthalpies by 0.08 eV per atom and volumes by 1.9% on average. Its competing phases and elements may have used any of our builds. Put on one zero, their energies agreed within 0.13 meV per atom in nine of ten, but about one magnetic run in fifty ended in another state."}, "notes": ["The values with spin–orbit coupling rest on a further run, with no atom moved. All the others leave it out.", "The hull is built from a list of measured and predicted phases of these elements, in the same method. Most of those were relaxed by a learned potential and then loosely by DFT, which in a few left the potential's cell as it was.", "A label such as Sn1 counts that element's sites, in the structure's order.", "The formation energy is relative to grey Sn, trigonal Se and orthorhombic S₈."], "caution": "Some of these results are doubtful; see the notes after them.", "structure": {"cell": {"a": 3.745, "b": 6.474, "c": 12.302}, "sites": [["Sn", "2a", 0, 0.0895, 0], ["Sn", "2a", 0, 0.4105, 0.4983], ["Se", "2a", 0, 0.0753, 0.3692], ["Se", "2a", 0, 0.7428, 0.6299], ["S", "2a", 0, 0.4205, 0.8821], ["S", "2a", 0, 0.7558, 0.1158]], "relaxed_in": "r²SCAN+rVV10", "before_relaxation": {"source": "a calculated one from the Open Quantum Materials Database", "space_group": "Pmn2_1", "cell": {"a": 3.776, "b": 6.537, "c": 13.462}, "sites": [["Sn", "2a", 0, 0.0293, 0], ["Sn", "2a", 0, 0.4706, 0.4991], ["Se", "2a", 0, 0.1356, 0.3784], ["Se", "2a", 0, 0.8045, 0.6211], ["S", "2a", 0, 0.3614, 0.8918], ["S", "2a", 0, 0.6965, 0.1069]]}}, "values": {"formation_energy_eV_per_atom": -0.474, "energy_above_hull_meV_per_atom": 8, "cohesive_energy_eV_per_atom": 3.56, "band_gap_eV": 0.92, "gap_is_direct": false, "least_direct_gap_eV": 1.03, "density_g_per_cm3": 5.12, "volume_Å3_per_atom": 24.86, "magnetic_order": "none", "formation_energy_with_spin_orbit_eV_per_atom": -0.469, "band_gap_with_spin_orbit_eV": 0.9, "least_direct_gap_with_spin_orbit_eV": 1.01, "dimensions_of_bonding": 2, "is_polar": true, "nearest_neighbours_Å": {"Sn–S": 2.59, "Sn–Se": 2.69}, "neighbours": {"Sn1": "2 S at 2.59 Å and 4 Se at 2.69 Å [SnS₂Se₄ octahedron]", "Sn2": "4 S at 2.60 Å and 2 Se at 2.69 Å [SnS₄Se₂ octahedron]", "Se1": "3 Sn at 2.69 Å", "Se2": "3 Sn at 2.69 Å", "S1": "3 Sn (1 at 2.59 and 2 at 2.60 Å)", "S2": "3 Sn (1 at 2.59 and 2 at 2.60 Å)"}, "shortest_distances_of_other_pairs_Å": {"Sn–Sn": 3.74}, "lowest_mixture_of_other_formulas": [{"formula": "SnS2", "space_group": "P-3m1", "share_of_atoms": 0.5, "formation_energy_eV_per_atom": -0.521, "structure_is_from": "the Materials Project"}, {"formula": "SnSe2", "space_group": "P-3m1", "share_of_atoms": 0.5, "formation_energy_eV_per_atom": -0.443, "structure_is_from": "the Materials Project"}], "energy_above_that_mixture_meV_per_atom": 8}, "measured": ["Measured on SnSSe (alloy, P-3m1): band gap 1.59 eV (nanostructure, diffuse reflectance)."], "notes_on_the_results": {"notes": ["DFT reaches this structure both by itself and after a learned potential has taken the relaxation's first steps. No distortion of lower symmetry was looked for, except any that an order of spins or orbitals brings, so the crystal may be unstable against one.", "The crystal's relaxation moved far from the starting structure.", "Through its 4 Se and 2 S, Sn1 shares edges with 6 Sn. Through its 2 Se and 4 S, Sn2 shares edges with 6 Sn.", "The strongest bonds, judged by their lengths, form layers, and the shortest contact between those is Se–Se at 3.68 Å.", "Another structure of this formula, one from OQMD in space group Pmn2_1 too, lies 3 meV per atom below the crystal, which counts as a tie, and has nearly the same volume.", "No moments survive from a start with parallel spins.", "The band gap is indirect, from the zone-boundary point k = (0, 0.5, 0) to the zone-boundary point k = (0.5, 0.5, 0). The least direct gap lies at Γ. Here k is in the reciprocal axes of the conventional cell.", "At its size, the gap in r²SCAN+rVV10 is typically 20 to 40% too narrow, by our tests, and can be under half the real one."]}, "run_times": {"relaxation_and_ground_state": ["The learned potential PET-MAD, first guess at the structure, which DFT may not use (12 atoms): 16 s on 4 vCPUs (AMD EPYC).", "r²SCAN+rVV10 single point, 3 runs (12 atoms): from 11 s (48 k-points) to 31 s (30 k-points, spin-polarised) on 4 vCPUs, summing to 55 s.", "r²SCAN+rVV10 relaxation, 3 runs (12 atoms, 30 k-points): from 19 s (5 steps) to 71 s (8 steps) on 4 vCPUs, summing to 2.1 min.", "r²SCAN+rVV10 relaxation, 2 runs (12 atoms): 18 s (150 k-points, 2 steps) and 26 s (64 k-points, 6 steps) on 16 vCPUs (Intel Xeon).", "r²SCAN+rVV10 single point with band energies (12 atoms, 80 k-points, bands at 99 k-points): 11 s on 16 vCPUs (AMD EPYC).", "r²SCAN+rVV10 single point with band energies, 2 runs (12 atoms, 80 k-points): 11 s (bands at 7 k-points) and 29 s (bands at 12 k-points) on 4 vCPUs.", "r²SCAN+rVV10+SOC single point with band energies (12 atoms, 48 k-points, bands at 13 k-points): 24 s on 16 vCPUs (Intel Xeon).", "Together these used 37 vCPU-minutes."]}}